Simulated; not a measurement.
{"formula": "CaSiO3", "space_group": "C2/c", "property": "point defect", "of": {"defect": "N on O's site", "site": ["O", "8f", 0.1096, 0.3327, 0.1237]}, "method": {"name": "r²SCAN supercell at one k-point, searched from several starting structures in PBEsol, relaxed in VASP, given its energies by single points in our DFT code, corrected for its size, and set against HSE06's band edges", "program": "VASP 6.6.1 for the supercells' structures, with our DFT code for their energies, our DFT code for the band edges and the permittivity, and pydefect 0.10.1 for the correction", "known_error": "Twenty-four acceptors' levels were 0.26 eV from measured ones on average, and mostly too deep; formation energies were 0.5 eV off for Schottky and Frenkel pairs, nearly all in halides, and a like calculation of neutral oxygen vacancies was 0.8 eV off. All those tests but the oxygen vacancies' had VASP's energies for the supercells, and not our DFT code's. The cells weren't relaxed again in our DFT code, which would usually change the energies only slightly. A capture's relaxation and emission peak are more sensitive to that."}, "notes": ["The remaining notes are on the crystal's structure and ground state.", "A real form can lie above another if it is made at high pressure or temperature. DFT can also misrank two forms, as r²SCAN puts rutile above anatase, and hcp Co above bcc.", "The gap in r²SCAN is typically 20 to 30% too narrow, by our tests."], "caution": "Some of these results are doubtful; see the notes after them.", "structure": {"cell": {"a": 6.826, "b": 11.846, "c": 19.59, "beta": 90.65}, "sites": [["Ca", "4a", 0, 0, 0], ["Ca", "4e", 0, 0.0045, 0.25], ["Ca", "4e", 0, 0.3288, 0.25], ["Ca", "4e", 0, 0.6578, 0.25], ["Ca", "8f", 0.0111, 0.3355, 0.5004], ["Si", "8f", 0.0933, 0.1703, 0.6279], ["Si", "8f", 0.2016, 0.2027, 0.1222], ["Si", "8f", 0.2066, 0.4615, 0.1249], ["O", "8f", 0.0517, 0.0574, 0.8739], ["O", "8f", 0.0561, 0.2815, 0.8748], ["O", "8f", 0.1096, 0.3327, 0.1237], ["O", "8f", 0.1452, 0.1491, 0.1936], ["O", "8f", 0.1523, 0.1546, 0.0479], ["O", "8f", 0.1547, 0.4876, 0.6974], ["O", "8f", 0.1581, 0.4849, 0.5524], ["O", "8f", 0.1911, 0.1721, 0.7022], ["O", "8f", 0.2009, 0.1703, 0.5565]], "relaxed_in": "r²SCAN", "starting_structure": "a measured one from the Crystallography Open Database"}, "values": {"host_band_gap_eV": 6.54, "stable_charges": [0, -1], "further_charges_may_be_stable": true, "transition_levels": [{"charges": "0/-1", "above_valence_band_eV": 2.23, "below_conduction_band_eV": 4.3}], "formation_energy_with_fermi_level_at_valence_band_top_eV": {"0": 2.56, "-1": 4.79}, "formation_energy_with_fermi_level_in_mid_gap_eV": 1.52, "growth_for_these_energies": {"favours_the_defect": "most", "chemical_potentials_from_elements_at_0_K_eV": {"N": -1.03, "O": -3.79}, "in_equilibrium_with": ["N₂ gas at 1000 K and 1 bar", "solid Ca₃Si₂O₇ from the Materials Project", "solid CaSi₂O₂N₂ from the Materials Project"]}, "unpaired_electrons": {"0": 1, "-1": 0}, "capture_of_a_carrier": {"charge_before": 0, "captures": "electron", "zero_phonon_line_eV": 4.3, "relaxation_energy_eV": 1.37, "mean_phonon_energy_meV": 79, "huang_rhys_factor": null, "classical_barrier_to_nonradiative_capture_eV": null, "emission_peak_if_radiative_eV": 2.93, "emission_width_at_300_K_eV": 0.81}}, "ground_state": {"method": "r²SCAN", "program": "our DFT code", "energy_above_hull_meV_per_atom": 17, "magnetic_order": "none"}, "notes_on_the_results": {"notes": ["Charges from +1 to −1 were calculated, in a supercell of 180 atoms whose images lie 11.8 Å apart. There, at one mean-value k-point, away from Γ, VASP relaxed eleven defect structures with PBEsol, and then, with r²SCAN, the best at each charge that the defect held. A relaxation stops, often at its first step in the second functional, once it is predicted to gain under 4 meV more in the first or 8 meV in the second, and that gain is counted. One that runs out of steps may have up to 50 meV left. The size correction (after Kumagai and Oba) uses a static permittivity of 7.6 to 10.1 by axis. Of three sites it is on the one that is lowest at a charge of −1, by 1.01 and 1.09 eV in PBEsol. Its other charges were started only there, and on another site its levels may differ. Of the nine sites that O has, only three were calculated.", "Aligned by the mean electrostatic potential, HSE06's valence-band top lies 0.79 eV below r²SCAN's, and its conduction-band bottom 0.30 eV above r²SCAN's, whose gap is 5.45 eV with the supercell's settings. Unless it is said below, a deep level stays put while those edges move, so its depth changes by that edge's shift.", "The formation energies and levels are from single points in our DFT code with r²SCAN, at the same k-point, on the structures that VASP relaxed: the perfect cell's and the defect's at charges of +1, 0 and −1. The elements' energies are our DFT code's too, as the chemical potentials are. The structures, the spins, the orbitals that decide which states count and the relaxation that follows a capture are VASP's. So are r²SCAN's own gap and band edges above.", "At a charge of −1, it has 2 Si at 1.67 Å and 2 Ca at 2.42 Å, where O had 2 Si at 1.66 Å and 2 Ca at 2.56 to 2.59 Å. At a charge of 0, with one unpaired electron and 59% of the atoms' spin on one N, it has 2 Si at 1.71 Å, where O had 2 Si at 1.66 Å. At a charge of +1, it has 2 Si at 1.71 Å, where O had 2 Si at 1.66 Å.", "At a charge of 0 the defect can capture an electron from the conduction-band bottom, which frees 4.30 eV. The atoms then move, by 2.2 amu^½ Å in mass-weighted distance, and give 1.37 eV to phonons, so the emission peaks at 2.93 eV. Of that relaxation, 0.36 eV is the correction for the cell's size, mostly for the ions' polarisation beyond it. The motion and its forces are only those within the cell. By the forces that set off that motion, the phonons' mean energy is 79 meV. That makes the band 0.78 eV wide at half its height in the cold, and 0.81 eV at 300 K. The classical barrier to capture and the Huang–Rhys factor are too sensitive to the small forces that were left on the initial structure to be given. Any error in HSE06's gap passes into these energies. Stiff modes rule the phonons' mean energy, so a Huang–Rhys factor made from it would be a lower bound. In our tests in GaN, this method's emission peaks were 0.15 to 0.9 eV too low.", "At a charge of +1, but for the move of the valence-band top to HSE06's, holes are bound hardly more deeply than in the perfect crystal, if at all, and may lie on the host. So that charge isn't counted. Whether a charge more positive than 0 is stable isn't known, since that turns on an energy that this method can't give.", "These numbers aren't settled, and are only for information. With the Fermi level at the valence-band top, the formation energy came out at 2.04 eV at a charge of +1. Counted from the valence-band top, the runs put the level (+1/0) at 0.51 eV.", "N₂ and O₂ are taken as no richer than at 1000 K and 1 bar, and all else is at 0 K. With the Fermi level less than 1.75 eV below the conduction-band bottom its energy is below zero, so it would form until it had pushed the Fermi level back.", "Only the nearest neighbours are listed, so longer bonds may be left out. HSE06 often makes so wide a gap too narrow, by a few tenths of an eV or, in the widest, by over 2 eV, so levels may lie further from one edge or both than is given, and one just inside the true gap may be missed. The edges' error also passes into the formation energies of charged states, and of those with a shallow or localised carrier.", "The remaining notes are on the crystal's structure and ground state.", "The crystal lies 17 meV per atom above another structure of this formula, a measured one (COD 9005777) in space group P-1."]}, "run_times": {"this_property": ["Our DFT code, r²SCAN single point (60 atoms, 12 k-points): 9 s on 16 vCPUs (AMD EPYC).", "Our DFT code, r²SCAN single point, 4 runs (180 atoms, 1 k-point): from 98 s (charged cell) to 7.6 min (spin-polarised) on 4 vCPUs (Intel Xeon), summing to 19 min.", "Our DFT code, HSE06 single point (60 atoms, 9 k-points): 1.7 min on 32 vCPUs (AMD EPYC).", "Our DFT code, r²SCAN single point with band energies (60 atoms, 30 k-points, bands at 4 k-points): 29 s on 16 vCPUs (AMD EPYC).", "Our DFT code, r²SCAN DFPT Γ-point phonons, permittivity and Born charges with their ground state (60 atoms, 12 k-points, further k-points of its own for the field's response): 4.5 min on 16 vCPUs (AMD EPYC).", "pydefect, finite-size charge corrections, 12 runs: 2 to 4 s each on 4 vCPUs (AMD EPYC), summing to 38 s.", "Its runs, timed or not, include those on the perfect crystal, and any on an element, but not those behind its hull of competing phases."]}}